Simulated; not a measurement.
{"kind": "a ferroelectric domain wall's energy and its barrier to moving", "material": "HfO₂", "phase": "the polar orthorhombic phase (Pca2₁), with its long axis a, its polar and spacer layers of oxygen stacked along b, and its polar axis c. Its non-polar parent is taken as the cubic fluorite", "condition": "on its own relaxed lattice", "wall": "head-to-tail 90° wall on (011), a twin that exchanges b and c, by the operation (a,c,−b)", "domains": "B is A under the operation (a,c,−b) about a cation's site of the cubic fluorite. The tetragonal pattern is the oxygen columns' alternating shift along a.", "route": "As the wall moves, each oxygen stays within its own tetrahedron of cations.", "method": "Plane-wave PAW DFT at 0 K, with no applied field and no zero-point energy, in our DFT code, whose builds are named with the runs below. The main method is r²SCAN+rVV10, on whose forces the structures were relaxed. The periodic cell has 180 sites and two walls, and is 53 Å long. Its first two vectors are the single domain's, and its third was free. The two domains were joined at a plane and relaxed, from 1 start. The learned potential PET-MAD then relaxed 15 shaken or shifted copies of one wall, and DFT tried 1 of the other forms that it found. The step is a climbing elastic band of 9 images, on which one wall moves by 3.56 Å to its next like place, everywhere at once. PET-MAD relaxed 6 starting paths, and DFT 1 of them, with steps that the potential proposed. For those starts and steps, a rough term for long-range electric fields was added to the potential. All that was done again in r²SCAN and PBEsol, each from its own relaxed crystal. The values in LDA and HSE06 are single points on the main method's structures, stretched to each one's own lattice, which tend to agree better than separate relaxations would. Our DFT code's energies are on a 3×4×1 k-mesh through Γ, where the relaxations had it shifted, at a cutoff of 540 eV (510 in HSE06). Its search for lower electronic states was on for each of those points, which were closed shells, without spin. A real wall moves far more easily, by small nuclei and with the help of heat.", "numerical_checks": "In a few early wurtzites and PbTiO₃, VASP's wall energies and barriers on the same structures lay within 3% of these. In 19 walls a search three times as wide changed no energy by over 0.1%, and lowered no barrier by over 3.4 mJ/m² (7%). In short cells of 17 wurtzites and PbTiO₃ the RPA's wall energies lay 3 to 14% over r²SCAN's, and its barriers within 9%. In AgI, CuI and CuBr its energies were 25 to 290% higher, and its barriers up to 41%. In nine fluorites its energies lay within 3%, but for the Pbca wall's, which were about 10 mJ/m² (35 to 71%) lower, and its barriers were up to 54% higher. In longer cells GaN's values moved by under 1%, and the energy and barrier of PbTiO₃'s 90° wall by 1.5 and 11%.", "series": ["Domain walls in HfO₂, on its own relaxed lattice, changing the wall", "The head-to-tail 90° wall on (011), a twin that exchanges b and c, by the operation (a,c,−b), moving so that each oxygen stays within its own tetrahedron of cations, in crystals of the fluorite family on their own lattices, changing the crystal"], "lab_check": "No measured wall energy, barrier or binding energy was found for HfO₂ or ZrO₂, so these values are unchecked. Of the first twelve 180° walls calculated in Hf₀.₅Zr₀.₅O₂, the main method's lowest is the one that is locally Pbca, which is the one that has been imaged (PMC8814215). That is a weak test, since earlier calculations agree. A preprint's line scans find more La at two of HfO₂'s walls than in the domains (arXiv:2603.15041), and our mark, set beforehand, was that La paired with a vacancy binds by over 0.05 eV at more than half of the walls. It does so at four of the six that were calculated, one of them by only 0.07 eV, and the other two give no binding, since the vacancy hops. That too is weak, as it tests only a sign, and our rule for telling a hop was settled after those runs.", "wall_energy_mJ_per_m2": {"r²SCAN+rVV10": 638.1, "r²SCAN": 616.3, "PBEsol": 585.5, "LDA": 615.7, "HSE06": 597.9}, "barrier_to_one_step_mJ_per_m2": {"r²SCAN+rVV10": 141.0, "r²SCAN": 134.8, "PBEsol": 129.8, "LDA": 135.3, "HSE06": 121.8}, "agreement": "The methods agree on the sign of the wall's energy, and span 8% of the largest value. The methods agree on the sign of the barrier, and span 14% of the largest value.", "frame": "The wall lies in the xy plane, with the domain A above it and B below, and a step moves it upwards, so that B grows. From the non-polar parent, A's cations are shifted against its anions towards +x, and B's towards −x, and at a 90° wall both towards +z as well. A row is a line of atoms along x.", "in_r²SCAN+rVV10": {"single_domain": {"lattice_Å": {"a": 5.231, "b": 5.018, "c": 5.043}, "change_of_polarisation_as_the_wall_passes_by_Berry_phases_µC_per_cm2": 76.6}, "expansion_across_the_wall_pm": 6, "offset_of_A's_cation_lattice_from_B's_along_x_and_y_pm": [31, 10], "rows_across_the_wall": {"columns": "element, height above the wall (Å), shift along x (Å) from the middle of its four cations in the cubic parent", "rows": ["O -7.3 0.005", "O -7.3 0.401", "O -5.5 0.005", "O -5.5 0.412", "O -3.7 -0.005", "O -3.7 0.419", "O -1.9 -0.040", "O -1.9 0.324", "O -0.2 -0.263", "O -0.2 0.086", "O 1.6 -0.323", "O 1.6 -0.004", "O 3.4 -0.334", "O 3.4 -0.013", "O 5.2 -0.374", "O 5.2 -0.002", "O 6.9 -0.390", "O 6.9 -0.004", "O 8.7 -0.399", "O 8.7 -0.003"]}, "bonds_and_charges": {"about": "An ion's neighbours are the counter-ions within 1.27 times the mean of its three shortest bonds.", "in_a_domain": {"Hf": {"ions_by_number_of_neighbours": {"7": 4}, "shortest_mean_longest_bond_Å": [2.028, 2.143, 2.226], "least_and_most_Bader_charge": [2.73, 2.73]}, "O": {"least_and_most_Bader_charge": [-1.37, -1.36]}}, "within_2.9_Å_of_the_wall": {"Hf": {"ions_by_number_of_neighbours": {"7": 5, "8": 1}, "shortest_mean_longest_bond_Å": [2.001, 2.16, 2.422], "least_and_most_Bader_charge": [2.72, 2.75]}, "O": {"least_and_most_Bader_charge": [-1.41, -1.33]}}, "the_same_at_the_top_of_the_step": {"Hf": {"ions_by_number_of_neighbours": {"7": 6, "8": 2}, "shortest_mean_longest_bond_Å": [1.994, 2.171, 2.656], "least_and_most_Bader_charge": [2.72, 2.75]}, "O": {"least_and_most_Bader_charge": [-1.4, -1.32]}}}, "step": {"wall's_area_in_the_cell_Å2": 37.2, "images'_energies_meV": [0, 45, 207, 165, 58, 83, 235, 327, 214, 46, 0], "share_of_the_step's_dipole_by_formal_charges": [0.0, 0.07, 0.22, 0.39, 0.48, 0.58, 0.67, 0.82, 0.89, 0.95, 1.0], "furthest_move": "O, by 1.42 Å", "field_that_would_tilt_every_image_below_the_start_to_first_order_MV_per_cm": 15.0}}, "in_r²SCAN": {"lattice_Å": {"a": 5.246, "b": 5.03, "c": 5.059}, "change_of_polarisation_as_the_wall_passes_by_Berry_phases_µC_per_cm2": 73.9}, "in_PBEsol": {"lattice_Å": {"a": 5.228, "b": 5.018, "c": 5.042}, "change_of_polarisation_as_the_wall_passes_by_Berry_phases_µC_per_cm2": 77.1}, "band_edges": {"about": "On the k-mesh, with the potentials lined up in the middles of the domains. The twins' steps in the potential leave a field in each domain, which moves the edges too.", "r²SCAN+rVV10": {"gap_of_a_single_domain_eV": 4.961, "gap_of_the_cell_with_walls_eV": 4.494, "shifts_of_its_valence_and_conduction_edges_eV": [0.07, -0.4], "rise_of_an_electron's_potential_energy_from_B_to_A_eV": 0.38}, "HSE06": {"gap_of_a_single_domain_eV": 6.096, "gap_of_the_cell_with_walls_eV": 5.616, "shifts_of_its_valence_and_conduction_edges_eV": [0.08, -0.4], "rise_of_an_electron's_potential_energy_from_B_to_A_eV": 0.41}}, "structure_in_r²SCAN+rVV10": {"about": "The atoms within 5.5 Å of the plane where the domains were joined, in Å.", "cell": [[7.114, 0.0, 0.0], [0.0, 5.231, 0.0], [3.575, 0.0, 53.476]], "atoms": ["Hf 3.036 0.120 -4.557", "Hf -0.399 -0.238 -4.407", "O 1.170 1.170 -4.609", "O 5.035 0.630 -5.142", "O 1.472 3.784 -4.343", "O 5.546 3.235 -4.613", "Hf 1.247 2.392 -2.773", "Hf 4.917 2.756 -2.625", "O 3.245 1.867 -3.327", "O -0.642 1.305 -2.806", "O 3.748 4.519 -2.870", "O -0.297 3.929 -2.543", "Hf -0.541 0.152 -0.961", "Hf 3.141 -0.251 -0.835", "O 4.836 1.391 -0.872", "O 1.412 0.658 -1.528", "O 5.015 3.971 -0.871", "O 1.962 3.246 -1.086", "Hf 5.253 2.830 0.880", "Hf 1.583 2.655 0.994", "O 6.887 1.343 0.784", "O 2.804 0.969 0.768", "O 7.073 3.932 0.624", "O 3.314 3.706 0.892", "Hf 3.362 0.157 2.634", "Hf 7.003 -0.003 2.629", "O 1.455 1.537 2.782", "O 4.706 1.864 2.552", "O 1.634 4.162 2.594", "O 5.165 4.581 2.113", "Hf 1.652 2.836 4.411", "Hf 5.124 2.495 4.529", "O 3.275 1.213 4.533", "O 6.411 0.794 4.367", "O 3.525 3.833 4.265", "O 6.802 3.415 3.855"]}, "run_times": ["r²SCAN+rVV10 relaxation of the unit cell in our DFT code, with starts or steps proposed by the learned potential PET-MAD, and its Berry phases (12 atoms): 73 s on 8 vCPUs (AMD EPYC).", "r²SCAN+rVV10 relaxations and elastic bands of a clean wall in our DFT code, with starts or steps proposed by the learned potential PET-MAD and a rough term for long-range fields (180 atoms): 7,161 s on 16 vCPUs (AMD EPYC).", "r²SCAN+rVV10 single points in our DFT code, with a search for lower electronic states (180 atoms): 1,725 s on 16 vCPUs (AMD EPYC).", "LDA relaxation of the unit cell in our DFT code, with starts or steps proposed by the learned potential PET-MAD, and its Berry phases (12 atoms): 55 s on 8 vCPUs (AMD EPYC).", "LDA single points in our DFT code, with a search for lower electronic states (180 atoms): 569 s on 16 vCPUs (AMD EPYC).", "HSE06 relaxation of the unit cell in our DFT code, with starts or steps proposed by the learned potential PET-MAD (12 atoms): 63 s on 8 vCPUs (AMD EPYC).", "HSE06 single points in our DFT code, with a search for lower electronic states (180 atoms): 222 s on one H200.", "r²SCAN relaxation of the unit cell in our DFT code, with starts or steps proposed by the learned potential PET-MAD, and its Berry phases (12 atoms): 61 s on 8 vCPUs (AMD EPYC).", "r²SCAN relaxations and elastic bands of a clean wall in our DFT code, with starts or steps proposed by the learned potential PET-MAD and a rough term for long-range fields (180 atoms): 12,911 s on 16 vCPUs (AMD EPYC).", "r²SCAN single points in our DFT code, with a search for lower electronic states (180 atoms): 1,889 s on 16 vCPUs (AMD EPYC).", "PBEsol relaxation of the unit cell in our DFT code, with starts or steps proposed by the learned potential PET-MAD, and its Berry phases (12 atoms): 63 s on 8 vCPUs (AMD EPYC).", "PBEsol relaxations and elastic bands of a clean wall in our DFT code, with starts or steps proposed by the learned potential PET-MAD and a rough term for long-range fields (180 atoms): 11,725 s on 16 vCPUs (AMD EPYC).", "PBEsol single points in our DFT code, with a search for lower electronic states (180 atoms): 566 s on 16 vCPUs (AMD EPYC)."]}